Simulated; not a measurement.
{"formula": "LaNiRhGaSn", "space_group": "P4/nmm", "property": "Mössbauer parameters", "of": {"nucleus": "119Sn"}, "method": {"name": "r²SCAN", "program": "dft", "known_error": "In our tests its isomer shifts missed 27 measured ones by 0.12 mm/s on average, and its splittings were typically a quarter off, and too large for tin(II)."}, "notes": ["The parameters are for atoms at rest. Velocities are for the γ ray of 23.87 keV. The splitting has the sign of eQVzz, for the excited level's tabulated quadrupole moment Q of −132 mb (Stone, IAEA, INDC(NDS)-0833, 2021).", "The isomer shift is against CaSnO₃ or SnO₂, from the density at the nucleus by a straight line that is fitted to the measured shifts of 27 sites. How well it ranks similar crystals hasn't been tested.", "Spin–orbit coupling is left out, which can move the gradients at and beside Sn. In our tests it moved some heavy elements' by next to nothing, and Bi's in Bi₂Se₃ by over half."], "values": {"sites": {"Sn": {"isomer_shift_mm_per_s": 1.72, "quadrupole_splitting_mm_per_s": 0.36, "Vzz_1e21_V_per_m2": -4.3, "asymmetry": 0, "Vzz_axis": "along c (towards a neighbouring Ni)"}}}, "structure": {"origin_choice": 2, "cell": {"a": 4.366, "c": 10.233}, "sites": [["La", "2c", 0.25, 0.25, 0.264], ["Ni", "2c", 0.25, 0.25, 0.6091], ["Rh", "2a", 0.75, 0.25, 0], ["Ga", "2b", 0.75, 0.25, 0.5], ["Sn", "2c", 0.25, 0.25, 0.8577]], "relaxed_in": "r²SCAN", "starting_structure": "a calculated one from the Open Quantum Materials Database"}, "ground_state": {"method": "r²SCAN", "program": "dft", "energy_above_hull_meV_per_atom": 41, "magnetic_order": "none"}, "notes_on_the_results": {"notes": ["By Löwdin's projections, Sn's valence shell holds 1.35 s and 2.83 p electrons, of which the p orbital along the axis of Vzz holds 0.98 electrons, and the two across it 0.93 each on average. These counts move charge from anions to cations, so they compare only between sites with like neighbours, and to about 0.03 electron. In our tests an imbalance of under 0.2 electron followed the gradient poorly. In a few test crystals an s electron was worth about +3.6 mm/s of shift, and a p electron −0.4."]}, "run_times": {"this_property": ["r²SCAN single point with electric field gradients (10 atoms, 2,028 k-points): 26 s on 16 vCPUs (AMD EPYC).", "r²SCAN single point with electric field gradients (10 atoms, 968 k-points): 60 s on 4 vCPUs (AMD EPYC).", "r²SCAN single point (10 atoms, 432 k-points): 35 s on 4 vCPUs (AMD EPYC).", "Together these used 13 vCPU-minutes."]}}